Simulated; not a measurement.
{"formula": "C9H11NO5S", "space_group": "P2_1", "property": "relaxed structure and formation energy", "method": {"name": "r²SCAN+rVV10", "program": "dft", "known_error": "On molecular and organic crystals with hydrogen in our tests, none with a Hubbard U, it put 14 formation energies 0.1 eV per atom below their measured enthalpies, and made volumes 5% too small, on average. Its competing phases and elements may have used any of our builds. Put on one zero, their energies agreed within 0.13 meV per atom in nine of ten, but about one magnetic run in fifty ended in another state."}, "notes": ["The hull is built from a list of measured and predicted phases of these elements, in the same method. Most of those were relaxed by a learned potential and then loosely by DFT, which in a few left the potential's cell as it was.", "The formation energy leaves out zero-point energy, which matters with so much hydrogen, and in our tests those of compounds rich in N–H bonds lay 0.06 to 0.19 eV per atom below their measured enthalpies.", "The cohesive energy is relative to free atoms, and not to free molecules.", "An organic compound can lie far above the hull and still keep, since its bonds change only over high barriers.", "The groups are judged by their atoms' distances, and leave out bonds to metals.", "A label such as C1 counts that element's sites, in the structure's order.", "The formation energy is relative to graphite, H₂ molecules, O₂ molecules, N₂ molecules and orthorhombic S₈.", "Our list of phases has no other structure of this formula, so none was compared.", "In a crystal of molecules, the gap in r²SCAN+rVV10 was typically 35 to 45% narrower than by G₀W₀ in our tests."], "structure": {"cell": {"a": 5.498, "b": 9.108, "c": 10.271, "beta": 99.01}, "sites": [["C", "2a", 0.0507, 0, 0.4806], ["C", "2a", 0.081, 0.0348, 0.6136], ["C", "2a", 0.0795, 0.5556, 0.817], ["C", "2a", 0.1206, 0.7209, 0.829], ["C", "2a", 0.1757, 0.0182, 0.2551], ["C", "2a", 0.2083, 0.0576, 0.3988], ["C", "2a", 0.2752, 0.126, 0.6666], ["C", "2a", 0.399, 0.1505, 0.4536], ["C", "2a", 0.435, 0.1834, 0.5874], ["H", "2a", -0.0042, 0.5472, 1.0101], ["H", "2a", 0.0431, 0.491, 0.3239], ["H", "2a", 0.0978, 0.4265, 0.5596], ["H", "2a", 0.0723, 0.384, 0.9489], ["H", "2a", 0.2028, 0.9004, 0.2429], ["H", "2a", 0.2249, 0.5058, 0.7708], ["H", "2a", 0.2876, 0.5086, 1.0024], ["H", "2a", 0.3122, 0.0752, 0.207], ["H", "2a", 0.3765, 0.8635, 0.8498], ["H", "2a", 0.4145, 0.7537, 0.37], ["H", "2a", 0.5198, 0.1975, 0.3908], ["O", "2a", 0.0433, 0.3062, 0.158], ["O", "2a", 0.0753, 0.1926, 0.8717], ["O", "2a", 0.3522, 0.7568, 0.827], ["O", "2a", 0.4251, 0.0284, 0.9034], ["O", "2a", 0.4871, 0.2885, 0.8613], ["N", "2a", 0.1088, 0.4951, 0.9532], ["S", "2a", 0.321, 0.1647, 0.8376]], "relaxed_in": "r²SCAN+rVV10", "before_relaxation": {"source": "a measured one from the Crystallography Open Database", "space_group": "P2_1", "cell": {"a": 5.636, "b": 9.177, "c": 10.308, "beta": 98.95}, "sites": [["C", "2a", 0.0474, 0, 0.4795], ["C", "2a", 0.0808, 0.0356, 0.6124], ["C", "2a", 0.0852, 0.5519, 0.8191], ["C", "2a", 0.1255, 0.7155, 0.8298], ["C", "2a", 0.1656, 0.0141, 0.2525], ["C", "2a", 0.1983, 0.0562, 0.3964], ["C", "2a", 0.2713, 0.1246, 0.6636], ["C", "2a", 0.3843, 0.1479, 0.4491], ["C", "2a", 0.4232, 0.1814, 0.583], ["H", "2a", 0.0014, 0.5321, 0.9976], ["H", "2a", 0.0237, 0.5, 0.3336], ["H", "2a", 0.0773, 0.4379, 0.5544], ["H", "2a", 0.0928, 0.3962, 0.9524], ["H", "2a", 0.1922, 0.9102, 0.2453], ["H", "2a", 0.2065, 0.5079, 0.7727], ["H", "2a", 0.2576, 0.5138, 0.9981], ["H", "2a", 0.2847, 0.0643, 0.2105], ["H", "2a", 0.3735, 0.8364, 0.8462], ["H", "2a", 0.4497, 0.7415, 0.3823], ["H", "2a", 0.4845, 0.1875, 0.3946], ["O", "2a", 0.0318, 0.3008, 0.1572], ["O", "2a", 0.0917, 0.1864, 0.8743], ["O", "2a", 0.3519, 0.7504, 0.8264], ["O", "2a", 0.4343, 0.0254, 0.8956], ["O", "2a", 0.4862, 0.2836, 0.8562], ["N", "2a", 0.112, 0.4925, 0.9556], ["S", "2a", 0.3264, 0.1605, 0.8346]]}}, "values": {"formation_energy_eV_per_atom": -0.46, "energy_above_hull_meV_per_atom": 168, "cohesive_energy_eV_per_atom": 4.8, "band_gap_eV": 4.58, "gap_is_direct": false, "least_direct_gap_eV": 4.61, "density_g_per_cm3": 1.6, "volume_Å3_per_atom": 9.41, "magnetic_order": "none", "covalent_groups_of_non_metals_per_formula_unit": {"C9H11NO5S": 1}, "dimensions_of_bonding": 0, "is_polar": true, "nearest_neighbours_Å": {"H–O": 1.0, "H–N": 1.03, "C–H": 1.08, "C–O": 1.21, "C–C": 1.39, "O–S": 1.45}, "neighbours": {"C1, C2, C8 and C9": "1 H at 1.08 to 1.09 Å and 2 C at 1.39 to 1.40 Å (C–C–C 119 to 121°)", "C3": "1 H at 1.09 Å, 1 N at 1.49 Å and 2 C at 1.52 Å", "C4": "2 O at 1.21 and 1.32 Å (125° apart) and 1 C at 1.52 Å", "C5": "2 H at 1.09 Å (107° apart) and 2 C at 1.50 and 1.52 Å (C–C–C 113°)", "C6": "3 C (1 at 1.39, 1 at 1.40 and 1 at 1.50 Å)", "C7": "2 C at 1.39 Å (121° apart) and 1 S at 1.77 Å", "H1 and H4": "1 N at 1.03 Å, facing 1 O at 1.88 to 1.92 Å (N–H···O 153 to 154°)", "H2, H3, H5, H6, H8, H10 and H11": "1 C at 1.08 to 1.09 Å", "H7": "1 N at 1.04 Å, facing 1 O at 1.73 Å (N–H···O 175°)", "H9": "1 O at 1.00 Å, facing 1 O at 1.61 Å (O–H···O 173°)", "O1": "1 C at 1.21 Å", "O2, O4 and O5": "1 S at 1.45 to 1.48 Å", "O3": "1 H at 1.00 Å and 1 C at 1.32 Å", "N": "3 H (2 at 1.03 and 1 at 1.04 Å) and 1 C at 1.49 Å", "S": "3 O (1 at 1.45, 1 at 1.47 and 1 at 1.48 Å) and 1 C at 1.77 Å"}, "lowest_mixture_of_other_formulas": [{"formula": "H2O", "space_group": "R-3", "share_of_atoms": 0.389, "formation_energy_eV_per_atom": -1.067, "structure_is_from": "the Materials Project"}, {"formula": "C", "share_of_atoms": 0.333}, {"formula": "(NH4)2SO4", "space_group": "Pna2_1", "share_of_atoms": 0.208, "formation_energy_eV_per_atom": -0.92, "structure_is_from": "the Materials Project"}, {"formula": "(NH4)2S5", "space_group": "P2_1/c", "share_of_atoms": 0.069, "formation_energy_eV_per_atom": -0.3, "structure_is_from": "the Materials Project"}], "energy_above_that_mixture_meV_per_atom": 168}, "measured": ["Measured at an unlisted temperature: a = 5.636 Å, b = 9.177 Å, c = 10.308 Å and β = 98.95° (Acta Crystallographica E, 2006; COD 2210377). The relaxed volume is 3.5% smaller. In the measured cell, the relaxed fractional coordinates put every atom but H within 0.11 Å of its measured place, and every H within 0.24 Å. A measured place of H is often rough, above all where it was found with X-rays, which hardly see H and put it too near the atom that it is bonded to."], "notes_on_the_results": {"notes": ["DFT reaches this structure both by itself and after a learned potential has taken the relaxation's first steps. No distortion of lower symmetry was looked for, except any that an order of spins or orbitals brings, so the crystal may be unstable against one.", "The strongest bonds, judged by their lengths, form separate C₉H₁₁O₅NS groups, and the shortest contact between those is H–O at 1.61 Å. Between atoms other than H it is O–O at 2.61 Å.", "No moments survive from a start with parallel spins.", "The band gap is indirect, from the zone-boundary point k = (0, 0, 0.5) to a point near k = (0.43, 0, −0.48). The least direct gap lies at the zone-boundary point k = (0, 0, 0.5). Here k is in the reciprocal axes of the conventional cell."]}, "run_times": {"relaxation_and_ground_state": ["The learned potential PET-MAD, first guess at the structure, which DFT may not use (54 atoms): 45 s on 4 vCPUs (AMD EPYC).", "r²SCAN+rVV10 single point, 2 runs (54 atoms, 20 k-points, spin-polarised): 10 to 16 s each on 16 vCPUs (AMD EPYC).", "r²SCAN+rVV10 relaxation, 5 runs (54 atoms): from 19 s (20 k-points, 2 steps) to 34 s (20 k-points, 14 steps) on 16 vCPUs, summing to 2.1 min.", "r²SCAN+rVV10 single point with band energies, 3 runs (54 atoms, 20 k-points): from 17 s (bands at 30 k-points) to 32 s (bands at 75 k-points) on 16 vCPUs (AMD EPYC), summing to 73 s.", "Together these used 63 vCPU-minutes."]}}